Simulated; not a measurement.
{"formula": "Hf3Pt5", "space_group": "P4/mmm", "property": "relaxed structure and formation energy", "method": {"name": "r²SCAN", "program": "our DFT code", "known_error": "On alloys and other crystals with few anions or none in our tests, it missed measured formation enthalpies by 0.05 eV per atom and volumes by 1.5% on average. Its competing phases and elements may have used any of our builds. Put on one zero, their energies agreed within 0.13 meV per atom in nine of ten, but about one magnetic run in fifty ended in another state."}, "notes": ["A learned potential took the relaxation's first steps, and DFT finished it. No distortion of lower symmetry was looked for, except any that an order of spins or orbitals brings, so the crystal may be unstable against one.", "The values with spin–orbit coupling rest on a further run, with no atom moved. All the others leave it out. In our tests on six compounds, our DFT code and VASP differed by 0.01 eV per atom on average in the coupling's effect on the formation energy.", "The hull is built from a list of measured and predicted phases of these elements, in the same method. Most of those were relaxed by a learned potential and then loosely by DFT, which in a few left the potential's cell as it was.", "In our tests the cohesive energies of 22 transition metals missed by 0.4 eV per atom on average, and a compound carries its elements' errors in proportion.", "The states at the Fermi level are averaged over about 0.1 eV.", "A label such as Hf1 counts that element's sites, in the structure's order.", "The formation energy is relative to hcp Hf and fcc Pt."], "structure": {"cell": {"a": 3.465, "c": 11.618}, "sites": [["Hf", "1a", 0, 0, 0], ["Hf", "2h", 0.5, 0.5, 0.3598], ["Pt", "1b", 0, 0, 0.5], ["Pt", "2g", 0, 0, 0.2563], ["Pt", "2h", 0.5, 0.5, 0.1199]], "relaxed_in": "r²SCAN", "before_relaxation": {"source": "a calculated one from the Alexandria database", "space_group": "P4/mmm", "cell": {"a": 3.479, "c": 11.692}, "sites": [["Hf", "1a", 0, 0, 0], ["Hf", "2h", 0.5, 0.5, 0.3599], ["Pt", "1b", 0, 0, 0.5], ["Pt", "2g", 0, 0, 0.2564], ["Pt", "2h", 0.5, 0.5, 0.1202]]}}, "values": {"formation_energy_eV_per_atom": -1.171, "energy_above_hull_meV_per_atom": 19, "cohesive_energy_eV_per_atom": 7.11, "band_gap_eV": 0.0, "states_at_fermi_level_per_eV_per_atom": 0.38, "unenhanced_sommerfeld_coefficient_mJ_per_K2_per_mol_of_atoms": 0.89, "density_g_per_cm3": 17.99, "volume_Å3_per_atom": 17.44, "magnetic_order": "none", "formation_energy_with_spin_orbit_eV_per_atom": -1.144, "band_gap_with_spin_orbit_eV": 0.0, "states_at_fermi_level_with_spin_orbit_per_eV_per_atom": 0.39, "dimensions_of_bonding": 3, "is_polar": false, "nearest_neighbours_Å": {"Hf–Pt": 2.73, "Pt–Pt": 2.79}, "neighbours": {"Hf1": "10 Pt (8 at 2.82 and 2 at 2.98 Å) and 4 Hf at 3.47 Å", "Hf2": "9 Pt (4 at 2.73, 1 at 2.79 and 4 at 2.94 Å) and 5 Hf (1 at 3.26 and 4 at 3.47 Å)", "Pt1": "6 Pt (2 at 2.83 and 4 at 3.47 Å) and 8 Hf at 2.94 Å", "Pt2": "5 Hf (4 at 2.73 and 1 at 2.98 Å) and 5 Pt (1 at 2.83 and 4 at 2.92 Å)", "Pt3": "5 Hf (1 at 2.79 and 4 at 2.82 Å) and 5 Pt (1 at 2.79 and 4 at 2.92 Å)"}, "lowest_mixture_of_other_formulas": [{"formula": "Hf7Pt10", "space_group": "Cmce", "share_of_atoms": 0.773, "formation_energy_eV_per_atom": -1.201, "structure_is_by_analogy": true}, {"formula": "HfPt3", "space_group": "P6_3/mmc", "share_of_atoms": 0.227, "formation_energy_eV_per_atom": -1.15, "structure_is_from": "the Materials Project"}], "energy_above_that_mixture_meV_per_atom": 19}, "notes_on_the_results": {"notes": ["Another structure of this formula, one built by analogy with a form of Ti₃Pt₅, in space group Ibam, lies 9 meV per atom above the crystal.", "The relaxed crystal is itself among the listed phases, one from Alexandria.", "No lower state came from starting with parallel spins."]}, "run_times": {"relaxation_and_ground_state": ["The learned potential PET-MAD, first guess at the structure, which DFT may not use (8 atoms): 9 s on 4 vCPUs (Intel Xeon).", "Our DFT code, r²SCAN single point, 5 runs (8 atoms): from 11 s (64 k-points, spin-polarised) to 18 s (588 k-points) on 4 vCPUs (AMD EPYC), summing to 73 s.", "Our DFT code, r²SCAN relaxation (8 atoms, 256 k-points, 5 steps): 21 s on 4 vCPUs (AMD EPYC).", "Our DFT code, r²SCAN relaxation (8 atoms, 588 k-points, 4 steps): 11 s on 16 vCPUs (AMD EPYC).", "Our DFT code, r²SCAN single point with band energies (8 atoms, 324 k-points, bands at 170 k-points): 27 s on 4 vCPUs (AMD EPYC).", "Our DFT code, r²SCAN single point with density of states (8 atoms, 144 k-points, 1,152-point k-mesh for the density of states): 19 s on 4 vCPUs (AMD EPYC).", "Our DFT code, r²SCAN+SOC single point with density of states (8 atoms, 144 k-points, 1,152-point k-mesh for the density of states): 25 s on 16 vCPUs (AMD EPYC).", "Together these used 20 vCPU-minutes."]}}